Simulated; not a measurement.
{"formula": "BaTe", "space_group": "Pm-3m", "property": "lattice thermal conductivity", "of": {"temperature_K": 600}, "method": {"name": "the phonons' Boltzmann equation with three-phonon, four-phonon and isotope scattering, and wave-like tunnelling between branches, on forces from r²SCAN+rVV10", "program": "The DFT code, phono3py 4.13 and FourPhonon 1.3, with our own scripts for the force constants", "known_error": "In our tests near 300 K, some in PBEsol, crystals that were too anharmonic for this method or had imaginary modes came out at 0.3 to 4 times the measured value."}, "notes": ["Wavevectors q are in the reciprocal axes of the conventional cell.", "The values leave out spin–orbit coupling.", "The remaining notes are on the crystal's structure and ground state.", "A real form can lie above another if it is made at high pressure or temperature. DFT can also misrank two forms, as r²SCAN puts rutile above anatase, and hcp Co above bcc.", "Without spin–orbit coupling, a narrow gap in r²SCAN+rVV10 of a compound of Sb, Te, Hg or Tl can be too wide as well as too narrow."], "caution": "Some of these results are doubtful; see the notes after them.", "values": {"conductivity_W_per_m_K": null}, "structure": {"cell": {"a": 4.211}, "sites": [["Ba", "1a", 0, 0, 0], ["Te", "1b", 0.5, 0.5, 0.5]], "relaxed_in": "r²SCAN+rVV10", "starting_structure": "a calculated one from the Materials Project"}, "ground_state": {"method": "r²SCAN+rVV10", "program": "dft", "energy_above_hull_meV_per_atom": 140, "magnetic_order": "none"}, "notes_on_the_results": {"notes": ["The conductivity isn't settled, since at 600 K the calculated widths of its phonons are on average 13.1% of their frequencies, and we trust this perturbation theory only up to 8%. The fitted force constants give no imaginary phonon.", "The solution itself came to 0.88 W/(m K), as a mean over directions. That and the figures below may be far off, and count as no values. In our tests, crystals that were too anharmonic mostly came out at 0.4 to 0.9 times their measured conductivities, but CuI at 4 times. The force constants were fitted to the forces in 72 randomly displaced supercells, with Born charges found by perturbation theory with r²SCAN.", "The heat capacity is 1.11 MJ/(m³ K). In displacements as large as classical thermal motion's, the cubic forces are 29% of the harmonic ones. The strongest bonds set that figure, which says little of a loosely held atom. Over all the modes, most of which carry little heat, the phonons' widths are on average 13.1% of their frequencies. Four-phonon collisions make 27% of the scattering of those that carry the heat.", "Half of the heat is carried by phonons below 45 cm⁻¹, and nine tenths below 81, in a spectrum that reaches 133. Half is carried by free paths of over 3.3 nm, in modes that hold 4.2% of the heat capacity. Half is carried by phonons that are faster than 2.1 km/s, and half by those that live longer than 1.7 ps. These medians follow whichever modes still carry the heat, so more scattering can raise them.", "By frequency, 20% of the heat is carried below 20 cm⁻¹, and from there, in steps of 10 cm⁻¹, the shares are 12, 9, 15, 14, 11, 9, 5 and 3%, with 3% above 100. By branch, counted from the lowest at each wavevector, they are 18, 33, 33, 7, 7 and 2%.", "These are the 8 modes with the largest shares of the heat on this mesh of 9,261 wavevectors, each with its number of equivalent wavevectors, its frequency, speed and lifetime, and their joint share: branch 3 at q = (1/21, 0, 0), ×6, 14 cm⁻¹, 3.8 km/s, 61 ps, 7.3%; branch 2 at q = (1/21, 1/21, 0), ×12, 13 cm⁻¹, 2.5 km/s, 53 ps, 4.6%; branch 3 at q = (2/21, 1/21, 0), ×24, 29 cm⁻¹, 3.6 km/s, 7.8 ps, 2.2%; branch 3 at q = (2/21, 1/21, 1/21), ×24, 30 cm⁻¹, 3.5 km/s, 5.3 ps, 1.4%; branch 3 at q = (1/21, 1/21, 0), ×12, 17 cm⁻¹, 3.1 km/s, 9.1 ps, 1.3%; branch 3 at q = (1/7, 1/21, 0), ×24, 42 cm⁻¹, 3.4 km/s, 5.2 ps, 1.3%; branch 2 at q = (1/7, 2/21, 1/21), ×48, 30 cm⁻¹, 2.6 km/s, 4.3 ps, 1.1%; branch 2 at q = (2/21, 2/21, 1/21), ×24, 26 cm⁻¹, 2.2 km/s, 11 ps, 1.1%. The modes nearest Γ also stand for the longer waves that the mesh misses, so their shares, and those of the lowest frequencies, depend on the mesh. The four-phonon rates are sampled at random, so the lifetime and share of a mode that is scattered mostly that way can be far off.", "It would be 39% higher without four-phonon scattering, the same with one isotope of each element, and 1% lower by relaxation times, which treat every collision as resisting the flow. Tunnelling between modes gives 11% of it, or 0.10 W/(m K), which is left out of the shares of the heat above. Our own correction for the longest sound waves, which phono3py's mesh samples poorly, gives 5% of the conductivity. In grains of 100 nm, whose walls scatter every phonon, it is 0.77 W/(m K), or 88% as much. That includes 0.10 W/(m K) of tunnelling, which was calculated again with the walls' scattering added to the modes' widths. Of the heat in those grains, tunnelling aside, half is carried below 51 cm⁻¹ and nine tenths below 84, and the lowest three branches carry 81%. Tunnelling isn't calculated again for the mean values without four-phonon scattering and with one isotope of each element, but is held at 0.10 W/(m K).", "By the fitted force constants, the lowest optical mode at Γ is 74 cm⁻¹, with 52% of its kinetic energy on Te and 48% on Ba; and the lowest mode of the waves that double the cell, at M, is 30 cm⁻¹, with 100% of its kinetic energy on Ba. Under 40 cm⁻¹ the fit can be off by tens of cm⁻¹, and can hide a weak instability. A mode can be low because its atoms are heavy, so these shares needn't show which atom is held most loosely.", "At 600 K its phonons are strongly damped. Heat then also shifts their frequencies, which is left out, and can change the value by a third or more.", "A separate calculation of its harmonic spectrum, by frozen waves, found no imaginary mode at its own wavevectors.", "The remaining notes are on the crystal's structure and ground state.", "The crystal lies 140 meV per atom above another structure of this formula, a measured one (COD 9008602) in space group Fm-3m."]}, "run_times": {"this_property": ["Drawing of randomly displaced supercells: 1 s on 4 vCPUs (Intel Xeon).", "r²SCAN+rVV10 single point, 38 runs: from 6 s (26 atoms, 8 k-points) to 20 s (30 atoms, 18 k-points) on 16 vCPUs, summing to 7.4 min.", "r²SCAN+rVV10 single point, 38 runs: from 15 s (16 atoms, 12 k-points) to 29 s (24 atoms, 2×2×2 k-mesh) on 4 vCPUs (AMD EPYC), summing to 14 min.", "r²SCAN DFPT permittivity and Born charges with their ground state (2 atoms, 500 k-points, further k-points of its own for the field's response): 26 s on 4 vCPUs (AMD EPYC).", "phono3py and FourPhonon, phonon Boltzmann transport with three-phonon scattering and randomly sampled four-phonon processes, after a fit of force constants to given forces (2 atoms, 9,261 three-phonon q-points): 3.1 min on 16 vCPUs (AMD EPYC).", "Together these used 3.7 vCPU-hours."]}}